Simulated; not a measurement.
{"formula": "Au4Be3", "space_group": "I4/mmm", "property": "orbital make-up of the electronic states", "method": {"name": "r²SCAN, with Löwdin's projections of the states", "program": "our DFT code", "known_error": "In our tests on 61 crystals, our DFT code and VASP agreed within 0.05 eV on a centre and 1 point on a share nine times in ten, but another choice of orbitals often changes a share by 10 to 60% of itself, and typically moves a centre by 0.1 eV, or by 0.3 for an early metal's d and 0.7 for a metal's p."}, "notes": ["Our DFT code projects the states on free atoms' orbitals, made orthogonal by Löwdin's method, and our own script averages over energy, so counts and shares are approximate.", "A shell's centre is the mean energy of the middle 80% of its filled states, over all its element's atoms, and its marks are the means around their 10% and 90% points. Its count includes its share of the bonds, so a formally empty shell has one too.", "Energies are from the Fermi level, and states are counted down to −12 eV. A shell may have gaps between its marks, so its centre is a mean and needn't be a level. Weight in a distant band can pull a mark far out, and the centre too.", "Densities of states are of both spins, and are converged to about 5%, except beside narrow peaks and in dips. Those at the Fermi level are averaged over about 0.1 eV, so beside a steep edge they take in its tail.", "These states are calculated without spin–orbit coupling, which would split Au 5d."], "caution": "Some of these results are doubtful; see the notes after them.", "values": {"filled_shells": {"Au 5d": {"electrons_per_atom": 9.6, "centre_eV": -5.35, "lower_mark_eV": -7.2, "upper_mark_eV": -3.3}}, "states_at_the_fermi_level_per_eV_per_atom": 0.21, "mean_states_per_eV_per_atom_in_ranges_from_the_fermi_level": {"−1.5 to 0 eV": 0.25, "−0.3 to 0 eV": 0.21, "0 to 0.3 eV": 0.21, "0 to 1.5 eV": 0.2}, "shares_at_the_fermi_level_percent": {"Au 5d": 22, "the rest": 78}, "states_at_the_fermi_level_per_eV_per_atom_of_its_element": {"Au 5d": 0.081}}, "structure": {"cell": {"a": 2.96, "c": 21.587}, "sites": [["Au", "4e", 0, 0, 0.1666], ["Au", "4e", 0, 0, 0.4345], ["Be", "2a", 0, 0, 0], ["Be", "4e", 0, 0, 0.2782]], "relaxed_in": "r²SCAN", "starting_structure": "a calculated one from the Alexandria database"}, "ground_state": {"method": "r²SCAN", "program": "our DFT code", "energy_above_hull_meV_per_atom": 6, "magnetic_order": "none"}, "notes_on_the_results": {"notes": ["Within 1.5 eV of the Fermi level the density of states, per eV and atom and averaged over about 0.1 eV, is highest (0.28) at −1.20 eV. Within 1.5 eV of the Fermi level it is lowest (0.17) at +0.90 eV.", "The rest of the states lies in shells that aren't named, such as most elements' outer s, or in no orbital, as between the atoms. At the Fermi level it is so large that the named shells are a poor description. Most metals' empty p shells aren't projected on, so their neighbours' counts and shares take in part of that weight."]}, "run_times": {"this_property": ["Our DFT code, r²SCAN single point with density of states (7 atoms, 12×12×12 k-mesh, 22×22×22 k-mesh for the density of states): 10 s on 16 vCPUs (AMD EPYC)."]}}